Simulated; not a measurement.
{"formula": "Mn5Co", "space_group": "Cmmm", "property": "surface energy and work function", "of": {"face": "(1 1 0)", "termination": "half a plane of Mn, with Mn at 0.64 Å, Mn at 1.30 Å and Co at 1.92 Å beneath it as cut"}, "method": {"name": "r²SCAN on a slab", "program": "dft", "known_error": "In our r²SCAN tests on four faces of Fe and Ni, work functions were 0.25 to 1.0 eV too low, and Fe's mean surface energy matched measurement; other magnets' are untested."}, "notes": ["The slab was started in the crystal's magnetic order, and no other was tried at the face.", "The surface stress is rough: in our test on one face of a metal, it went from 0.8 to 1.9 N/m with the mesh and the thickness.", "The moments are sizes, for each element's outermost atoms, however deep those lie. Each is within a sphere whose radius is about 0.4 of its atom's shortest bond, so a change in that bond at the face changes the value by that alone.", "The cut leaves half of one plane on each side, and a face that ends in a whole plane can have very different values.", "The cut breaks 56.6 Mn–Mn (2.58 to 3.05 Å) and 18.9 Mn–Co (2.60 to 3.00 Å) bonds per nm², for the two new faces together.", "The slab is bare and stoichiometric. A learned potential (PET-OMat) chose its cut and starting positions, from which r²SCAN relaxed it. A reconstruction may have been missed, and no other thickness was tried.", "The remaining notes are on the crystal's structure and ground state.", "r²SCAN puts the magnetic metals Cr, Fe and Co too low in energy beside many of their compounds, so one that has been made can seem unstable, most of all where that element is among its competing phases.", "r²SCAN can give a metal moments that are too large, or that the real one lacks, and can choose the wrong order.", "r²SCAN's large moments on Mn made several metals' volumes over 5% too large in our tests."], "caution": "The crystal's structure or ground state is in some doubt; see the notes after the results.", "values": {"surface_energy_J_per_m2": 1.87, "work_function_eV": 3.65, "tensile_surface_stress_averaged_over_directions_N_per_m": 2.0, "outer_atoms_move_out_from_slab_middle_A": {"Mn": -0.09}, "moment_within_spheres_of_topmost_atoms_μB": {"Mn": 4.06, "Co": 1.64}, "their_moment_within_spheres_in_the_crystal_μB": {"Mn": 3.55, "Co": 1.78}}, "structure": {"cell": {"a": 4.245, "b": 9.043, "c": 4.244}, "sites": [["Mn", "2a", 0, 0, 0], ["Mn", "4i", 0, 0.3375, 0], ["Mn", "4j", 0, 0.1666, 0.5], ["Co", "2c", 0.5, 0, 0.5]], "relaxed_in": "r²SCAN", "starting_structure": "a calculated one from the Alexandria database", "slab": {"atoms": 36, "thickness_A": 11.5, "surface_cell": {"a": 4.24, "b": 9.99, "gamma": 90.0}}}, "ground_state": {"method": "r²SCAN", "program": "dft", "energy_above_hull_meV_per_atom": 52, "magnetic_order": "antiferromagnetic"}, "notes_on_the_results": {"notes": ["Another cut of this face gives 2.04 J/m², as the mean of its two sides.", "The remaining notes are on the crystal's structure and ground state.", "The crystal's relaxation moved far from the starting structure."]}, "run_times": {"this_property": ["The learned potential PET-OMat, first guess at the structure, which DFT may not use (12 atoms): 9 s on 4 vCPUs (Intel Xeon).", "The learned potential PET-OMat, screening and relaxations of candidate slabs, 3 runs (at most 96 atoms): from 64 s (1 face) to 3.8 min (13 faces) on 16 vCPUs, summing to 6.4 min.", "r²SCAN relaxation in a fixed cell, 4 runs (spin-polarised, cell with vacuum): from 51 s (36 atoms, 36 k-points, 5 steps) to 6.1 min (36 atoms, 36 k-points, 6 steps) on 16 vCPUs, summing to 10 min.", "r²SCAN single point, 7 runs (spin-polarised): from 19 s (12 atoms, 1,352 k-points) to 4.0 min (36 atoms, 78 k-points, cell with vacuum) on 16 vCPUs, summing to 11 min.", "Together these used 7.2 vCPU-hours.", "These runs were for 4 cuts of its faces together."]}}